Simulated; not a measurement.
{"formula": "Ca5O4(OH)2", "space_group": "P-3m1", "property": "electric field gradients and quadrupole couplings", "method": {"name": "r²SCAN+rVV10", "program": "dft", "known_error": "In our tests on 74 crystals, 83 quadrupole couplings of various elements lay typically 10% from the measured ones, and within 25% four times in five, though small ones can be far off."}, "notes": ["The gradients are for atoms at rest. Vzz is the tensor's principal value of largest size. A coupling is the size of eQVzz/h, for the isotope's tabulated quadrupole moment Q (Stone, IAEA, INDC(NDS)-0833, 2021). A site's number counts its element's sites in the structure's order.", "Our tests had no ²H. Where water or a CH₃, NH₃ or NH₄ group turns, a measured coupling is an average, and can be far smaller.", "The remaining notes are on the crystal's structure and ground state.", "The gap in r²SCAN+rVV10 is typically 20 to 30% too narrow, by our tests."], "structure": {"cell": {"a": 3.416, "c": 16.144}, "sites": [["Ca", "1a", 0, 0, 0], ["Ca", "2d", "1/3", "2/3", 0.1699], ["Ca", "2d", "1/3", "2/3", 0.6595], ["O", "2c", 0, 0, 0.2549], ["O", "2d", "1/3", "2/3", 0.4149], ["O", "2d", "1/3", "2/3", 0.9151], ["H", "2d", "1/3", "2/3", 0.4744]], "relaxed_in": "r²SCAN+rVV10", "starting_structure": "a calculated one, made by putting other elements into a structure from the Materials Project or the Crystallography Open Database and relaxing it with the learned potential PET-OMat"}, "values": {"sites": {"Ca1": {"Vzz_1e21_V_per_m2": 0.35, "asymmetry": 0.0, "isotope": "43Ca", "quadrupole_coupling_size_MHz": 0.347, "highest_NQR_line_MHz": 0.074}, "Ca2": {"Vzz_1e21_V_per_m2": 0.35, "asymmetry": 0.0, "isotope": "43Ca", "quadrupole_coupling_size_MHz": 0.345, "highest_NQR_line_MHz": 0.074}, "Ca3": {"Vzz_1e21_V_per_m2": 0.45, "asymmetry": 0.0, "isotope": "43Ca", "quadrupole_coupling_size_MHz": 0.447, "highest_NQR_line_MHz": 0.096}, "O1": {"Vzz_1e21_V_per_m2": -0.35, "asymmetry": 0.0, "Vzz_axis": "along c", "isotope": "17O", "quadrupole_coupling_size_MHz": 0.216, "highest_NQR_line_MHz": 0.065}, "O2": {"Vzz_1e21_V_per_m2": 13.7, "asymmetry": 0.0, "Vzz_axis": "along c (towards a neighbouring H)", "isotope": "17O", "quadrupole_coupling_size_MHz": 8.5, "highest_NQR_line_MHz": 2.55}, "O3": {"Vzz_1e21_V_per_m2": -0.164, "asymmetry": 0.0, "Vzz_axis": "along c", "isotope": "17O", "quadrupole_coupling_size_MHz": 0.102, "highest_NQR_line_MHz": 0.031}, "H": {"Vzz_1e21_V_per_m2": 4.65, "asymmetry": 0.0, "isotope": "2H", "quadrupole_coupling_size_MHz": 0.321, "highest_NQR_line_MHz": 0.241}}}, "ground_state": {"method": "r²SCAN+rVV10", "program": "dft", "energy_above_hull_meV_per_atom": 18, "magnetic_order": "none"}, "notes_on_the_results": {"notes": ["By Löwdin's projections, O1's p orbital along the axis of Vzz holds 1.70 electrons, and the two across it 1.69 each on average; O2's p orbital along the axis of Vzz holds 1.47 electrons, and the two across it 1.82 each on average; O3's p orbital along the axis of Vzz holds 1.69 electrons, and the two across it 1.69 each on average. These counts move charge from anions to cations, so they compare only between sites with like neighbours, and to about 0.03 electron. In our tests such counts followed large changes of a gradient, but not always those of about 10%."]}, "run_times": {"this_property": ["r²SCAN+rVV10 single point with electric field gradients (13 atoms, 288 k-points): 11 s on 4 vCPUs (AMD EPYC).", "r²SCAN+rVV10 single point (13 atoms, 288 k-points): 10 s on 4 vCPUs (AMD EPYC).", "Together these used 84 vCPU-seconds."]}}